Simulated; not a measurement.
{"formula": "Cu3TiO4", "space_group": "P2/m", "property": "orbital make-up of the electronic states", "method": {"name": "r²SCAN+U (U = 1.4 eV on Ti), with Löwdin's projections of the states", "program": "our DFT code", "known_error": "In our tests on eleven compounds of Cr to Ni, VASP's U, which acts on other orbitals than our DFT code's, gave the d states 1 to 9 points more of the valence edge, in one made the lowest empty state another band's, and moved the d states' centre up by up to 0.4 eV and the anion's p down by up to 0.6 in the five where those were compared, while another choice of orbitals often changes a share by 10 to 60% of itself."}, "notes": ["Our DFT code projects the states on free atoms' orbitals, made orthogonal by Löwdin's method, and our own script averages over energy, so counts and shares are approximate.", "A shell's centre is the mean energy of the middle 80% of its filled states, over all its element's atoms, and its marks are the means around their 10% and 90% points. Its count includes its share of the bonds, so a formally empty shell has one too.", "What a shell has below the lowest energy that is counted, as in the 2s bands of N, O and F, is left out, so its count can be short.", "Energies are from the valence-band top, and states are counted down to −12 eV. A shell may have gaps between its marks, so its centre is a mean and needn't be a level. Weight in a distant band can pull a mark far out, and the centre too.", "The U lowers the filled states of the shell that it acts on and raises the empty ones, so these figures depend on its size.", "The shares of the highest filled and the lowest empty state are means over any states that are degenerate with them. Those within 0.3 eV can differ, since a flatter band nearby can outweigh that state.", "The rest of the states lies in shells that aren't named, such as most elements' outer s, or in no orbital, as between the atoms. Most metals' empty p shells aren't projected on, so their neighbours' counts and shares take in part of that weight.", "The remaining notes are on the crystal's structure and ground state.", "r²SCAN binds monovalent Cu in oxides too weakly against divalent Cu and the metal, by about 0.1 eV for each Cu atom in our test against measurement. So it makes Cu₂O unstable against CuO and Cu, though the real one is stable.", "r²SCAN+U can choose the wrong magnetic order, or give one to a crystal that really has none."], "caution": "The crystal's structure or ground state is in some doubt; see the notes after the results.", "values": {"filled_shells": {"Cu 3d": {"electrons_per_atom": 9.5, "centre_eV": -1.84, "lower_mark_eV": -4.3, "upper_mark_eV": -0.7}, "Ti 3d": {"electrons_per_atom": 1.9, "centre_eV": -5.01, "lower_mark_eV": -6.8, "upper_mark_eV": -1.1}, "O 2p": {"electrons_per_atom": 5.1, "centre_eV": -4.65, "lower_mark_eV": -6.6, "upper_mark_eV": -1.5}}, "shares_within_0.3_eV_of_the_valence_band_top_percent": {"Cu 3d": 67, "O 2p": 21, "Ti 3d": 3, "the rest": 9}, "shares_within_0.3_eV_of_the_conduction_band_bottom_percent": {"Cu 3d": 58, "O 2p": 22, "Ti 3d": 15, "the rest": 5}, "shares_of_the_highest_filled_state_percent": {"Cu 3d": 68, "O 2p": 20, "Ti 3d": 2, "the rest": 10}, "shares_of_the_lowest_empty_state_percent": {"Cu 3d": 58, "Ti 3d": 18, "O 2p": 17, "the rest": 7}}, "structure": {"cell": {"a": 5.469, "b": 2.961, "c": 5.986, "beta": 108.76}, "sites": [["Cu", "1a", 0, 0, 0], ["Cu", "1e", 0.5, 0.5, 0], ["Cu", "1f", 0, 0.5, 0.5], ["Ti", "1g", 0.5, 0, 0.5], ["O", "2m", 0.1144, 0, 0.3295], ["O", "2n", 0.449, 0.5, 0.69]], "relaxed_in": "r²SCAN+U (U = 1.4 eV on Ti)", "starting_structure": "a calculated one from the Alexandria database"}, "ground_state": {"method": "r²SCAN+U", "program": "our DFT code", "energy_above_hull_meV_per_atom": 57, "magnetic_order": "antiferromagnetic"}, "notes_on_the_results": {"notes": ["The remaining notes are on the crystal's structure and ground state.", "Another structure of this formula, one from the Materials Project in space group Pnnm, lies 21 meV per atom below the crystal.", "In its magnetic order, a distortion shifts atoms by up to 0.04 Å, which is averaged out in the structure that is given.", "The crystal has moments on Cu, which has no U, and in our tests on such compounds the gap in r²SCAN+U was typically a third of HSE06's."]}, "run_times": {"this_property": ["Our DFT code, r²SCAN+U single point with density of states (32 atoms, 80 k-points, 504-point k-mesh for the density of states, spin-polarised): 4.2 min on 16 vCPUs (AMD EPYC)."]}}